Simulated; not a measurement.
{"series": "addition to dangling bonds, as the cover of the other sites changes (reaction: GeCl₂(g) → GeCl₂*; crystal: Si; face: (001)-2×1 with rebonded SB steps; at the two atoms of the upper terrace's last dimer (bare Si and bare Si))", "what_changes": "the cover of the other sites", "about": "These values are gathered from the members' own records, and the series may have further members that aren't given here. A pair of members is compared in the methods that have both. The methods disagree on it if two put it in opposite orders, each by more than any stated margin, and it's otherwise too close to tell if one is within that margin. Signs are counted likewise. A percentage is null where the mean size is within the margin. Agreement between methods doesn't show that they're right.", "quantities": [{"quantity": "the saddle's energy from the gas, in eV", "methods_and_checks": [{"for": ["H"], "about": "Plane-wave PAW DFT on slabs in the DFT code, with no zero-point terms. A learned potential proposed the structures, r²SCAN+rVV10 converged them, and any other method is a single point on those. This sort of step missed our check against measurements. Against the measured activation energy of acetylene's sticking on Si(001), with zero-point terms added and the lowest of our mechanisms, r²SCAN+rVV10 was 0.50 eV too low (311% of its size). On the same structures the error was 0.48 eV (302%) in HSE06-D3(BJ), 0.41 eV (255%) in rev-vdW-DF2, 0.01 eV (6%) in RPBE. An apparent activation energy of sticking is only a rough measure of the saddle's energy from the gas. RPBE has no dispersion term, so can put a state that dispersion binds, as it does a large adsorbed molecule, far too high. The methods' agreement is therefore also counted without it. A value “on a cluster” is a hybrid's on the slab, corrected to the named method on a cluster that is cut from it, and so isn't independent of that hybrid's."}, {"for": ["none"], "about": "Plane-wave PAW DFT on slabs in the DFT code, with no zero-point terms. A learned potential proposed the structures, r²SCAN+rVV10 converged them, and any other method is a single point on those. This sort of step missed our check against measurements. Against the measured activation energy of acetylene's sticking on Si(001), with zero-point terms added and the lowest of our mechanisms, r²SCAN+rVV10 was 0.50 eV too low (311% of its size). On the same structures the error was 0.48 eV (302%) in HSE06-D3(BJ), 0.41 eV (255%) in rev-vdW-DF2, 0.01 eV (6%) in RPBE. An apparent activation energy of sticking is only a rough measure of the saddle's energy from the gas. RPBE has no dispersion term, so can put a state that dispersion binds, as it does a large adsorbed molecule, far too high. The methods' agreement is therefore also counted without it."}], "members": [{"member": "H", "note": "Its own record lists a doubt. Its barrier counts from a state that already has one of the new bonds, so its saddle is only the later part's.", "r²SCAN+rVV10": -1.05, "HSE06-D3(BJ)": -1.13, "rev-vdW-DF2": -0.96, "RPBE": -0.45, "ωB97M-V on a cluster": -1.02}, {"member": "none", "note": "Its own record lists a doubt.", "r²SCAN+rVV10": -1.11, "HSE06-D3(BJ)": -1.19, "rev-vdW-DF2": -1.0, "RPBE": -0.46}], "agreement": {"margin": 0.03, "all methods but RPBE and ωB97M-V on a cluster": {"on_each_member's_sign": {"agree": 2, "disagree": 0}, "on_each_pair's_order": {"agree": 1, "disagree": 0}}, "all methods": {"on_each_member's_sign": {"agree": 2, "disagree": 0}, "on_each_pair's_order": {"agree": 0, "disagree": 0, "too_close_to_tell": 1}}, "HSE06-D3(BJ) against r²SCAN+rVV10": {"on_each_member's_sign": {"agree": 2, "disagree": 0}, "on_each_pair's_order": {"agree": 1, "disagree": 0}, "mean_difference": -0.08, "mean_absolute_difference_as_percent_of_the_mean_size": 7.4, "mean_absolute_difference_in_changes_between_members_as_percent_of_their_mean_size": 0.0}, "rev-vdW-DF2 against r²SCAN+rVV10": {"on_each_member's_sign": {"agree": 2, "disagree": 0}, "on_each_pair's_order": {"agree": 1, "disagree": 0}, "mean_difference": 0.1, "mean_absolute_difference_as_percent_of_the_mean_size": 9.3, "mean_absolute_difference_in_changes_between_members_as_percent_of_their_mean_size": 33.3}, "RPBE against r²SCAN+rVV10": {"on_each_member's_sign": {"agree": 2, "disagree": 0}, "on_each_pair's_order": {"agree": 0, "disagree": 0, "too_close_to_tell": 1}, "mean_difference": 0.625, "mean_absolute_difference_as_percent_of_the_mean_size": 57.9, "mean_absolute_difference_in_changes_between_members_as_percent_of_their_mean_size": 83.3}}}, {"quantity": "the reaction energy, in eV", "methods_and_checks": [{"for": ["H"], "about": "Plane-wave PAW DFT on slabs in the DFT code, with no zero-point terms. A learned potential proposed the structures, r²SCAN+rVV10 converged them, and any other method is a single point on those. This sort of step missed our check against measurements. Against the measured activation energy of acetylene's sticking on Si(001), with zero-point terms added and the lowest of our mechanisms, r²SCAN+rVV10 was 0.50 eV too low (311% of its size). On the same structures the error was 0.48 eV (302%) in HSE06-D3(BJ), 0.41 eV (255%) in rev-vdW-DF2, 0.01 eV (6%) in RPBE. An apparent activation energy of sticking is only a rough measure of the saddle's energy from the gas. RPBE has no dispersion term, so can put a state that dispersion binds, as it does a large adsorbed molecule, far too high. The methods' agreement is therefore also counted without it. A value “on a cluster” is a hybrid's on the slab, corrected to the named method on a cluster that is cut from it, and so isn't independent of that hybrid's."}, {"for": ["none"], "about": "Plane-wave PAW DFT on slabs in the DFT code, with no zero-point terms. A learned potential proposed the structures, r²SCAN+rVV10 converged them, and any other method is a single point on those. This sort of step missed our check against measurements. Against the measured activation energy of acetylene's sticking on Si(001), with zero-point terms added and the lowest of our mechanisms, r²SCAN+rVV10 was 0.50 eV too low (311% of its size). On the same structures the error was 0.48 eV (302%) in HSE06-D3(BJ), 0.41 eV (255%) in rev-vdW-DF2, 0.01 eV (6%) in RPBE. An apparent activation energy of sticking is only a rough measure of the saddle's energy from the gas. RPBE has no dispersion term, so can put a state that dispersion binds, as it does a large adsorbed molecule, far too high. The methods' agreement is therefore also counted without it."}], "members": [{"member": "H", "note": "Its own record lists a doubt. Its barrier counts from a state that already has one of the new bonds, so its saddle is only the later part's.", "r²SCAN+rVV10": -1.91, "HSE06-D3(BJ)": -1.95, "rev-vdW-DF2": -1.53, "RPBE": -1.15, "ωB97M-V on a cluster": -1.71}, {"member": "none", "note": "Its own record lists a doubt.", "r²SCAN+rVV10": -1.75, "HSE06-D3(BJ)": -1.82, "rev-vdW-DF2": -1.36, "RPBE": -0.97}], "agreement": {"margin": 0.03, "all methods but RPBE and ωB97M-V on a cluster": {"on_each_member's_sign": {"agree": 2, "disagree": 0}, "on_each_pair's_order": {"agree": 1, "disagree": 0}}, "all methods": {"on_each_member's_sign": {"agree": 2, "disagree": 0}, "on_each_pair's_order": {"agree": 1, "disagree": 0}}, "HSE06-D3(BJ) against r²SCAN+rVV10": {"on_each_member's_sign": {"agree": 2, "disagree": 0}, "on_each_pair's_order": {"agree": 1, "disagree": 0}, "mean_difference": -0.055, "mean_absolute_difference_as_percent_of_the_mean_size": 3.0, "mean_absolute_difference_in_changes_between_members_as_percent_of_their_mean_size": 18.8}, "rev-vdW-DF2 against r²SCAN+rVV10": {"on_each_member's_sign": {"agree": 2, "disagree": 0}, "on_each_pair's_order": {"agree": 1, "disagree": 0}, "mean_difference": 0.385, "mean_absolute_difference_as_percent_of_the_mean_size": 21.0, "mean_absolute_difference_in_changes_between_members_as_percent_of_their_mean_size": 6.3}, "RPBE against r²SCAN+rVV10": {"on_each_member's_sign": {"agree": 2, "disagree": 0}, "on_each_pair's_order": {"agree": 1, "disagree": 0}, "mean_difference": 0.77, "mean_absolute_difference_as_percent_of_the_mean_size": 42.1, "mean_absolute_difference_in_changes_between_members_as_percent_of_their_mean_size": 12.5}}}]}